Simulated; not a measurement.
{"formula": "TbBi2O4Br", "space_group": "P4/mmm", "property": "point defect", "of": {"defect": "Br vacancy"}, "method": {"name": "r²SCAN supercell at one k-point, searched from several starting structures in PBEsol, corrected for its size, and set against HSE06's band edges", "program": "VASP 6.6.1, with our DFT code for the band edges and the permittivity, and pydefect 0.10.1 for the correction", "known_error": "Seven anion vacancies' levels were 0.6 eV from measured ones on average; formation energies were 0.5 eV off for Schottky and Frenkel pairs, nearly all in halides, and a like calculation of neutral oxygen vacancies was 0.8 eV off."}, "notes": ["Charges from +1 to −1 were calculated, in a supercell of 64 atoms whose images lie 11.0 Å apart. There, at one mean-value k-point, away from Γ, VASP relaxed five defect structures with PBEsol, and then, with r²SCAN, the best at each charge that the defect held. A relaxation stops, often at its first step in the second functional, once it is predicted to gain under 4 meV more in the first or 8 meV in the second, and that gain is counted. One that runs out of steps may have up to 50 meV left. The size correction (after Kumagai and Oba) uses a static permittivity of 16 to 28 by axis.", "The competing phases have Tb only as trivalent, so a real phase with another valence could raise the defect's least cost.", "The remaining notes are on the crystal's structure and ground state.", "Tb is calculated as trivalent, with its 4f electrons held in the core, so their moment and levels are left out. Its PAW file is pslibrary's, regenerated with an added f projector that was set by agreement with VASP.", "Tb's filled 4f level can really lie above the anions' bands, and narrow the gap greatly.", "The gap in r²SCAN is typically 20 to 30% too narrow, by our tests.", "With spin–orbit coupling a gap in r²SCAN is usually too narrow, so it needn't be nearer the real one than the gap without.", "The ground state's values with spin–orbit coupling are our DFT code's without it, plus the changes that VASP finds in r²SCAN, since our DFT code can't add it with our PAW files that hold 4f electrons in the core."], "caution": "The crystal's structure or ground state is in some doubt; see the notes after the results.", "values": {"host_band_gap_eV": 2.27, "stable_charges": [1, 0], "transition_levels": [{"charges": "+1/0", "above_valence_band_eV": 2.27, "below_conduction_band_eV": 0.01, "kind": "shallow donor"}], "formation_energy_with_fermi_level_at_valence_band_top_eV": {"+1": -1.68, "0": 0.59}, "formation_energy_with_fermi_level_in_mid_gap_eV": -0.54, "growth_for_these_energies": {"favours_the_defect": "most", "chemical_potentials_from_elements_at_0_K_eV": {"Br": -2.19}, "in_equilibrium_with": ["elemental Bi", "solid Tb₃Bi₅O₁₂ (structure by analogy)"]}, "opposite_growth": {"chemical_potentials_from_elements_at_0_K_eV": {"Br": -1.08}, "in_equilibrium_with": ["Br₂ gas at 1000 K and 1 bar"], "adds_to_formation_energy_eV": 1.11}}, "structure": {"cell": {"a": 3.886, "c": 9.265}, "sites": [["Tb", "1a", 0, 0, 0], ["Bi", "2h", 0.5, 0.5, 0.2683], ["O", "4i", 0, 0.5, 0.1497], ["Br", "1b", 0, 0, 0.5]], "relaxed_in": "r²SCAN", "starting_structure": "a measured one from the Crystallography Open Database"}, "ground_state": {"method": "r²SCAN", "program": "our DFT code", "energy_above_hull_meV_per_atom": 0, "magnetic_order_without_4f_moments": "none"}, "notes_on_the_results": {"notes": ["Aligned by the mean electrostatic potential, HSE06's valence-band top lies 0.41 eV below r²SCAN's, and its conduction-band bottom 0.13 eV above r²SCAN's, whose gap is 1.74 eV with the supercell's settings. These values leave out spin–orbit coupling, which narrows the ground state's gap by 0.18 eV. The 4f electrons of Tb are held in the core, so any band edge, level or trapping that they would bring is left out. Unless it is said below, a deep level stays put while those edges move, so its depth changes by that edge's shift.", "The level (+1/0) is shallow: no deeper state of its electron was found by a search that began in PBEsol, and a hydrogen-like model with a calculated band mass of 0.27 free-electron masses binds it by under 0.01 eV.", "At a charge of +1, its 8 nearest Bi (at first 3.49 Å away) move about 0.05 Å outwards, its 8 nearest O (at first 3.78 Å away) move by under 0.05 Å on average, and its 4 nearest Br (at first 3.89 Å away) move about 0.1 Å inwards.", "Br₂ and O₂ are taken as no richer than at 1000 K and 1 bar, and all else is at 0 K. With the Fermi level less than 1.68 eV above the valence-band top its energy is below zero, so it would form until it had pushed the Fermi level back.", "The remaining notes are on the crystal's structure and ground state.", "The ground state's band edges weren't searched for again with spin–orbit coupling, so its gap with that may be too wide."]}, "run_times": {"this_property": ["Our DFT code, r²SCAN single point, 2 runs (8 atoms): 11 s (72 k-points) and 13 s (256 k-points) on 4 vCPUs (Intel Xeon).", "Our DFT code, HSE06 single point with band energies (8 atoms, 72 k-points, bands at 2 k-points): 33 s on 16 vCPUs (Intel Xeon).", "Our DFT code, r²SCAN single point with band energies (8 atoms, 128 k-points, bands at 4 k-points): 14 s on 4 vCPUs (Intel Xeon).", "Our DFT code, r²SCAN DFPT Γ-point phonons, permittivity and Born charges with their ground state (8 atoms, 100 k-points, 400-point k-mesh for the field's response in a reduced basis, 1,176-point k-mesh for the sum of the electric susceptibility): 80 s on 16 vCPUs (AMD EPYC).", "pydefect, finite-size charge corrections, 4 runs: 2 s each on 4 vCPUs (AMD EPYC), summing to 8 s.", "Its runs, timed or not, include those on the perfect crystal, and any on an element, but not those behind its hull of competing phases."]}}